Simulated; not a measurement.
{"formula": "RbScGeSe3", "space_group": "P2_1/m", "property": "orbital make-up of the electronic states", "method": {"name": "r²SCAN+rVV10, with Löwdin's projections of the states", "program": "our DFT code", "known_error": "In our tests on 61 crystals, our DFT code and VASP agreed within 0.05 eV on a centre and 1 point on a share nine times in ten, but another choice of orbitals often changes a share by 10 to 60% of itself, and typically moves a centre by 0.1 eV, or by 0.3 for an early metal's d and 0.7 for a metal's p."}, "notes": ["Our DFT code projects the states on free atoms' orbitals, made orthogonal by Löwdin's method, and our own script averages over energy, so counts and shares are approximate.", "A shell's centre is the mean energy of the middle 80% of its filled states, over all its element's atoms, and its marks are the means around their 10% and 90% points. Its count includes its share of the bonds, so a formally empty shell has one too.", "Energies are from the valence-band top, and states are counted down to −17 eV. A shell may have gaps between its marks, so its centre is a mean and needn't be a level. Weight in a distant band can pull a mark far out, and the centre too.", "The shares of the highest filled and the lowest empty state are means over any states that are degenerate with them. Those within 0.3 eV can differ, since a flatter band nearby can outweigh that state.", "The rest of the states lies in shells that aren't named, such as most elements' outer s, or in no orbital, as between the atoms. Most metals' empty p shells aren't projected on, so their neighbours' counts and shares take in part of that weight.", "The d shell of Sc is wide enough to take in part of the neighbours' states, so its weight in the filled states can be too high.", "These states are calculated without spin–orbit coupling, which would split Rb 4p and Se 4p.", "The remaining notes are on the crystal's structure and ground state.", "The gap in r²SCAN+rVV10 is typically 20 to 30% too narrow, by our tests."], "structure": {"cell": {"a": 8.657, "b": 3.894, "c": 10.788, "beta": 111.7}, "sites": [["Rb", "2e", 0.2246, 0.25, 0.2715], ["Sc", "2e", 0.6282, 0.25, 0.1537], ["Ge", "2e", 0.1284, 0.25, 0.5581], ["Se", "2e", 0.1309, 0.25, 0.7846], ["Se", "2e", 0.6013, 0.25, 0.8998], ["Se", "2e", 0.6635, 0.25, 0.4185]], "relaxed_in": "r²SCAN+rVV10", "starting_structure": "a calculated one from the Open Quantum Materials Database"}, "values": {"filled_shells": {"Rb 4p": {"electrons_per_atom": 6.0, "centre_eV": -11.39, "lower_mark_eV": -11.7, "upper_mark_eV": -11.3}, "Sc 3d": {"electrons_per_atom": 1.6, "centre_eV": null, "lower_mark_eV": null, "upper_mark_eV": -1.5}, "Ge 4s": {"electrons_per_atom": 1.6, "centre_eV": -7.53, "lower_mark_eV": -12.5, "upper_mark_eV": -1.2}, "Ge 4p": {"electrons_per_atom": 2.2, "centre_eV": null, "lower_mark_eV": null, "upper_mark_eV": -1.4}, "Se 4p": {"electrons_per_atom": 4.7, "centre_eV": -2.56, "lower_mark_eV": -4.5, "upper_mark_eV": -1.2}}, "shares_within_0.3_eV_of_the_valence_band_top_percent": {"Se 4p": 59, "Ge 4s": 22, "Ge 4p": 10, "Sc 3d": 5, "the rest": 4}, "shares_within_0.3_eV_of_the_conduction_band_bottom_percent": {"Ge 4p": 41, "Se 4p": 18, "Sc 3d": 13, "Ge 4s": 12, "the rest": 15}, "shares_of_the_highest_filled_state_percent": {"Se 4p": 63, "Ge 4s": 21, "Ge 4p": 8, "Sc 3d": 4, "the rest": 4}, "shares_of_the_lowest_empty_state_percent": {"Ge 4p": 45, "Se 4p": 14, "Ge 4s": 11, "Sc 3d": 7, "the rest": 23}}, "ground_state": {"method": "r²SCAN+rVV10", "program": "our DFT code", "energy_above_hull_meV_per_atom": 5, "magnetic_order": "none"}, "notes_on_the_results": {"notes": ["Part of Sc 3d lies far down, among the s bands, which pull its lower mark down to −8.8 eV, and can pull its centre too, which comes out at −2.71 eV, so neither is given as a value.", "Part of Ge 4p lies far down, among the s bands, which pull its lower mark down to −12.3 eV, and can pull its centre too, which comes out at −4.40 eV, so neither is given as a value.", "The highest energy at which Rb 4p holds most of the states is −11.21 eV, and the next band begins 2.35 eV above that."]}, "run_times": {"this_property": ["Our DFT code, r²SCAN+rVV10 single point with density of states (12 atoms, 63 k-points, 588-point k-mesh for the density of states): 25 s on 16 vCPUs (AMD EPYC)."]}}